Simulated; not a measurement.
{"formula": "HfFe4Ni15", "space_group": "P4/mmm", "property": "Bader charges", "method": {"name": "r²SCAN, with Bader's analysis of the density", "program": "our DFT code", "known_error": "In our tests on over 100 crystals, our DFT code's and VASP's mean charges of an element differed by 0.01 e in the median, and by about 0.3 e at most, in perchlorates, where our DFT code's match a calculation with all the electrons."}, "notes": ["Sites are numbered by element in the order of the structure's list, and are given only where an element's atoms differ by 0.05 e or more.", "A Bader charge is not an oxidation state: in a salt it's usually smaller, and in an alloy it also counts how the atoms share the space.", "Our own script averages the atoms' charges, and gives any maximum of the density on a bond between two like atoms of a non-metal or metalloid to those atoms.", "Electrons between the atoms, as in an electride, count as an atom's unless the density has a maximum there.", "The values leave out spin–orbit coupling.", "The remaining notes are on the crystal's structure and ground state.", "r²SCAN puts the magnetic metals Cr, Fe and Co too low in energy beside many of their compounds, so one that has been made can seem unstable, most of all where that element is among its competing phases.", "r²SCAN can give a metal moments that are too large, or that the real one lacks, and can choose the wrong order."], "caution": "The crystal's structure or ground state is in some doubt; see the notes after the results.", "values": {"mean_charges_e": {"Hf": 1.58, "Fe": 0.53, "Ni": -0.25}, "charges_of_unlike_sites_e": {"Ni1": -0.6, "Ni2": -0.18, "Ni3": -0.17, "Ni4": -0.17, "Ni5": -0.34, "Ni6": -0.18}, "mean_basin_volumes_Å3": {"Hf": 11.7, "Fe": 10.2, "Ni": 11.5}}, "structure": {"cell": {"a": 3.561, "c": 17.703}, "sites": [["Hf", "1a", 0, 0, 0], ["Fe", "2g", 0, 0, 0.2071], ["Fe", "2g", 0, 0, 0.4022], ["Ni", "1c", 0.5, 0.5, 0], ["Ni", "2e", 0, 0.5, 0.5], ["Ni", "2h", 0.5, 0.5, 0.206], ["Ni", "2h", 0.5, 0.5, 0.4022], ["Ni", "4i", 0, 0.5, 0.1094], ["Ni", "4i", 0, 0.5, 0.3043]], "relaxed_in": "r²SCAN", "starting_structure": "a calculated one from the Alexandria database"}, "ground_state": {"method": "r²SCAN", "program": "our DFT code", "energy_above_hull_meV_per_atom": 25, "magnetic_order": "ferromagnetic", "kind_of_order_is_decided_in_this_method": false}, "notes_on_the_results": {"notes": ["The remaining notes are on the crystal's structure and ground state.", "The magnetic order is undecided, since the lowest states are too close to rank with confidence."]}, "run_times": {"this_property": ["Our DFT code, r²SCAN single point with Bader charges (20 atoms, 968 k-points, spin-polarised): 5.6 min on 16 vCPUs (Intel Xeon)."]}}